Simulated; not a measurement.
{"step": "CF2O* → CF2* + O*", "face": "Pt(111)", "about": "Part of a network of reactions for the thermal atomic layer deposition of Pt on itself. The slab was cut from the crystal at rev-vdW-DF2's lattice (a = 3.954 Å), and is 6.8 Å thick, with its lowest 50% of atoms held. In rev-vdW-DF2's tests of this slab with Cl, CO and an adatom, a finer k-mesh than the energies' moved an energy of adsorption by up to 0.02 eV (1.5%), a wider cell (where the site was the same) by 0.03 eV (1.7%), and more held layers by 0.04 eV (2.7%), where the percentages are of those energies' mean size.", "method": "Plane-wave PAW DFT in our DFT code. rev-vdW-DF2 made the structures and vibrations, from starts that learned potentials proposed, and r²SCAN+rVV10, optB88-vdW and RPBE are single points on those structures. optB88-vdW is close kin to rev-vdW-DF2, so their agreement shows little, and RPBE has no dispersion, so it binds large fragments too weakly. A star marks what is adsorbed. Each fragment is alone in its cell on a clean face, where a film that grows is crowded and rough. Energies are electronic, with no zero-point energy unless they say so. The slab is Pt76, with its lowest 38 atoms held, in a cell of 1.29 nm² by 22.5 Å, with a dipole correction. Its k-mesh is 2×2 shifted for structures and 3×3 shifted for energies, which are extrapolated from a Gaussian smearing of 0.2 eV. Each energy had a search for lower electronic states. rev-vdW-DF2's also tested for a magnet, and the other methods have spin only where it found one. Wavenumbers are with the slab held still, so by the reduced mass the stretch of a bond to one of its atoms is too low, by up to about half where that atom is much the lighter. Reactants and products are each at their lowest found, and apart, from runs that aren't among those timed here. Free molecules and solids were relaxed in rev-vdW-DF2 too, in cells and meshes of their own, and each method has one cutoff for them and the slab. Atoms count as bonded within 1.22 times the sum of their covalent radii plus 0.1 Å, and hollows of different stacking aren't told apart.", "search": "The learned potential PET-MAD began 18 scans and 40 guesses with the bonds half made, and refined the lowest, which it also tried at 24 other places. Another learned potential climbed from 32 copies of the lowest tops. DFT tried 3 of the lowest paths, and a lower one may exist. Moves between sites and conformers are taken to be faster than the step. One calculator jumped between all these structures, which is the likely cause of any warning on its trajectory's energy.", "known_errors": ["Against 15 barriers of small molecules on Ru, Rh, Ir and NiAl, derived from measurements (three are those of functionals that match molecular beams, one of them RPBE), the mean absolute error was 0.41 eV (46% of the mean size) in rev-vdW-DF2, 0.50 (55%) in r²SCAN+rVV10, 0.35 (39%) in optB88-vdW and 0.16 (18%) in RPBE. On average rev-vdW-DF2 put the 7 from the gas 0.56 eV (77%) too low, the 5 splittings on the surface 0.29 eV (31%) too low and the 3 recombinations 0.28 eV (22%) too high. In rev-vdW-DF2, 29 differences between them of over 0.2 eV (0.87 on average) were 58% off, and 86% had the right sign. So rev-vdW-DF2 missed our pass mark (0.2 eV and 25%, with differences under 50% off and 85% right in sign). RPBE met it. Trends between faces are barely tested. No measured case had a halogen, a precursor or a large ligand, or was on Mo or a silicide.", "A random 162 steps were searched again on PET-MAD alone, about three times as hard and from another seed. In rev-vdW-DF2 its top was over 0.1 eV lower (about 14% of a typical barrier) in 24, and that much higher in 11. Only 10 of the lower ones were converged saddles that lead to the products, and those were at most 0.5 eV lower.", "As a test of the program alone, VASP made r²SCAN+rVV10 single points on the same structures for 1099 steps of smaller fragments without spin. Its barriers differed from our DFT code's by a mean 0.004 eV (0.6% of their mean size), and by at most 0.03."], "outcome": "The top is a saddle that was converged on DFT's forces, with a negative curvature along its mode. DFT relaxations from its two sides gave the structures before and after it. Those could stop at 0.05 eV/Å, so either may be a shelf and no true minimum.", "top_above_the_reactants_eV": {"rev-vdW-DF2": 1.42, "r²SCAN+rVV10": 1.25, "optB88-vdW": 1.49, "RPBE": 1.98, "range": "0.73 eV, 48% of their mean size (0.24 eV without RPBE)"}, "top_above_the_free_molecule_eV": {"rev-vdW-DF2": 1.22, "r²SCAN+rVV10": 0.94, "optB88-vdW": 1.22, "RPBE": 2.1, "range": "1.16 eV, 85% of their mean size (0.28 eV without RPBE)", "signs": "agree"}, "reaction_energy_eV": {"rev-vdW-DF2": 0.41, "r²SCAN+rVV10": 0.11, "optB88-vdW": 0.5, "RPBE": 1.08, "range": "0.97 eV, 185% of their mean size (0.39 eV without RPBE)", "signs": "agree"}, "rates": {"about": "By transition-state theory, at kT/h over the highest in free energy of the top and the two sides, with no tunnelling, diffusion or count of equivalent paths. Where two fragments meet, a constant is per site, and is to be multiplied by both coverages. The adsorbate's atoms vibrate harmonically on a rigid slab, with imaginary modes and those under 50 cm⁻¹ raised to that, which understates the entropy of what is loosely bound.", "°C": [200, 300, 400], "forward": {"rev-vdW-DF2_zero_point_change_to_the_top_eV": -0.06, "rev-vdW-DF2_prefactor_over_the_top_at_300_°C_per_s": "7.9e+10", "log10_rate_constant_per_s": {"rev-vdW-DF2": [-3.6, -1.0, 0.7], "r²SCAN+rVV10": [-1.8, 0.4, 2.0], "optB88-vdW": [-4.3, -1.7, 0.2], "RPBE": [-9.6, -6.0, -3.5], "range": [7.8, 6.4, 5.5], "range_without_RPBE": [2.5, 2.1, 1.8]}}, "backward": {"rev-vdW-DF2_zero_point_change_to_the_top_eV": -0.01, "rev-vdW-DF2_prefactor_over_the_top_at_300_°C_per_s": "4.5e+13", "log10_rate_constant_per_s": {"rev-vdW-DF2": [3.0, 4.9, 6.2], "r²SCAN+rVV10": [1.5, 3.6, 5.2], "optB88-vdW": [3.1, 5.0, 6.3], "RPBE": [4.1, 5.8, 7.0], "range": [2.6, 2.2, 1.8], "range_without_RPBE": [1.6, 1.4, 1.1]}}, "from_the_gas": {"about": "Of an ideal gas that is trapped at every collision, and then either leaves or takes this step, on 15 sites a nm².", "collisions_per_site_and_s_at_10_Pa": [9900.0, 9000.0, 8300.0], "log10_chance_per_collision": {"rev-vdW-DF2": [-16.8, -14.5, -12.8], "r²SCAN+rVV10": [-13.9, -12.0, -10.7], "optB88-vdW": [-16.8, -14.5, -12.8], "RPBE": [-26.2, -22.2, -19.4], "range": [12.3, 10.2, 8.7], "range_without_RPBE": [2.9, 2.5, 2.1]}}}, "in_rev-vdW-DF2": {"apart": {"CF2O*": "no bond to the slab", "CF2*": "C to 2 Pt", "O*": "O to 3 Pt"}, "along_the_path": {"before": {"eV_against_the_top_on_the_structures_mesh": -1.24, "parting_O1–C2_Å": 1.36, "bonded": "O to 2 Pt; C to 1 Pt"}, "top": {"eV_against_the_top_on_the_structures_mesh": 0.0, "parting_O1–C2_Å": 2.7, "bonded": "O to 2 Pt; C to 1 Pt"}, "after": {"eV_against_the_top_on_the_structures_mesh": -0.19, "parting_O1–C2_Å": 3.37, "bonded": "O to 3 Pt; C to 1 Pt"}}, "at_the_top": {"bonds_to_the_slab_Å": {"O1–Pt(s)": [1.99, 1.99], "C2–Pt(s)": [1.88]}, "own_bonds_Å": {"C2–F3": 1.31, "C2–F4": 1.31}, "bader_charge_e": -0.61, "bader_charges_e": {"O1": -0.69, "C2": 1.32, "F3": -0.62, "F4": -0.62}, "work_function_eV": {"clean": 5.95, "with_it": 5.75}, "d_band_centre_of_the_bonded_atoms_when_clean_eV": -2.18, "largest_move_of_a_slab_atom_Å": 0.23, "wavenumbers_cm-1": "92i 53 60 71 294 306 383 449 496 672 1161 1205", "structure_Å": "O1 0.00 0.00 1.42; C2 -1.56 2.11 2.04; F3 -0.68 2.69 2.81; F4 -2.38 1.44 2.81; Pt(s) -1.28 -0.73 0.09; Pt(s) 1.08 1.02 0.09; Pt(s) -1.69 2.28 0.17"}}, "notes": ["In RPBE the reactant lies above the free molecule at this structure, so that method's rates here mean little.", "No barrier was sought between the gas and its adsorbed state."], "run_times": ["a search for a fragment's poses with the learned potential PET-MAD (80 atoms): 515 s on 16 vCPUs (AMD EPYC).", "a search for a step's saddles with the learned potential PET-MAD (80 atoms): 1,370 s on 16 vCPUs (AMD EPYC).", "rev-vdW-DF2 search for a saddle and its ends in our DFT code, with the learned potential PET-MAD choosing the steps, 2 runs (80 atoms): 1,164 to 1,456 s each on 16 vCPUs (Intel Xeon).", "rev-vdW-DF2 relaxation of a slab in our DFT code (76 atoms): 85 s on 16 vCPUs (Intel Xeon).", "rev-vdW-DF2 single point on a slab in our DFT code, with a search for lower electronic states, 3 runs (76 to 80 atoms): 46 to 1,479 s each on 16 vCPUs (AMD EPYC, Intel Xeon).", "r²SCAN+rVV10 single point on a slab in our DFT code, with a search for lower electronic states, 2 runs (76 to 80 atoms): 168 to 208 s each on 16 vCPUs (AMD EPYC).", "optB88-vdW single point on a slab in our DFT code, with a search for lower electronic states, 2 runs (76 to 80 atoms): 71 to 73 s each on 16 vCPUs (AMD EPYC).", "RPBE single point on a slab in our DFT code, with a search for lower electronic states, 2 runs (76 to 80 atoms): 67 to 78 s each on 16 vCPUs (AMD EPYC, Intel Xeon).", "searches for saddles and their ends with a learned potential, and not DFT (80 atoms): 11 s on one shared H100.", "rev-vdW-DF2 force constants of an adsorbate by finite differences in our DFT code (80 atoms): 740 s on 16 vCPUs (Intel Xeon)."]}